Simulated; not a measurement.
{"material": "amorphous SiO₂/largely crystalline HfO₂ with an oxide layer of 50% Ce and 50% In", "family": "dipole layers between amorphous silica and largely crystalline hafnia", "design": {"dopant": "Ce", "codopant": "In", "share": 50}, "added_cations_1e14_per_cm2": {"Ce": 3.63, "In": 3.63}, "method": "Learned potentials made this structure. NEP89 quenched the two films, and PET-MAD relaxed them, and then, with every mass set to 25 u, melted the middle of the stack at 5000 K, held it at 3200 K for 4.5 ps, cooled it to 1400 K in 9 ps and then to 100 K, and relaxed it. r²SCAN at 500 eV (PAW, Γ point, dipole correction) then relaxed it for up to 12 steps, towards 0.12 eV/Å. Atoms tagged 0 stayed where the potentials put them, and those tagged 2 moved as one body. The undoped stacks' and crystalline oxides' values were calculated beforehand in the DFT code, with the same PAW files. A threshold shift is the vacuum step of a blank, which is the same stack with a layer of HfO₂, less this stack's.", "check_against_measurements": "This method missed its check: for six elements, differences between mean shifts were 0.32 V off, where 0.25 was allowed and predicting no change gives 0.44. That supports a large change's direction, and not its size. The other quantities are unchecked. No measured shift was compared for Ce. No measured shift was compared for In.", "limits": "There is no silicon channel, gate metal or fixed charge, and the layer was put at the interface by hand. The potentials have no explicit long-range electrostatics. PET-MAD's energies favour large dipoles more than r²SCAN's do, so it probably exaggerates differences between layers. The slab's free faces can set its gap. The melt's height is fixed by an assumed volume for each oxide, which the added thickness mostly repeats.", "note": "This is one small glass. Its step scatters from glass to glass by 0.6 to 1.2 V, depending on the layer, so only the mean of many is a prediction. A state's shares are as the DFT code divides it among the atoms, and another division would give other shares.", "zero_of_the_shifts": "The blank only adds HfO₂ to HfO₂, which should shift nothing, yet its vacuum step lies 0.26 ± 0.05 V from that of the stack with no layer, for an unknown cause. So the zero of these shifts is unsure by about that much, and those from the blank were mostly more negative than the measured ones.", "threshold_shift_of_all_cells_V": {"mean": -0.339, "standard_error": 0.061, "cells": 121, "mean_from_the_stack_with_no_layer": -0.083}, "r2SCAN": {"vacuum_step_hafnia_less_silica_eV": -1.16, "slab_gap_eV": 1.192, "highest_filled_state_shares": {"Si": 0.0, "O": 0.95, "Hf": 0.05, "Ce": 0.0, "In": 0.0}, "lowest_empty_state_shares": {"Si": 0.0, "O": 0.05, "Hf": 0.0, "Ce": 0.95, "In": 0.0}, "threshold_shift_V": -0.244, "largest_force_left_eV_per_angstrom": 0.048, "dopants": {"Ce": {"effective_coordination_number": 4.84, "oxygen_bond_angstrom": 2.23, "share_of_its_oxygens_on_Si": 0.62, "share_of_its_oxygens_on_Hf": 0.31}, "In": {"effective_coordination_number": 4.76, "oxygen_bond_angstrom": 2.096, "share_of_its_oxygens_on_Si": 0.59, "share_of_its_oxygens_on_Hf": 0.41}}, "Si_O_Si_bridges": 35, "oxygens_on_one_Si": 25, "O_O_bonds": 0}, "structure_from_the_learned_potentials": {"cell_angstrom": [10.5, 10.5, 29.0], "elements": "Si O Si O O Si Si O Si O O O O Si O Si O O O O Si O Si O O Si Si Si O O O O Si O O Si O O O Si O O O Si O Si O O O O O O O Si Si O O O O O O O Si Si Si O Si O O Si O O O Hf O O O Hf Hf O Hf O O O O O O O O O O Hf O O O Hf O O O Hf O O O O O Hf O O O Hf O Hf O Hf Hf O Hf O O O O O Hf Hf O Hf Hf O O O Hf O Hf Hf O O Hf O O O Hf O Hf Hf Ce Ce In Ce O O In O O O O O O Ce O O In O O O In O", "tags": "0000110001101111111110100001111010101101010011010100110011100000000011001221112122121221222111111121221122212212212212111222111122122112212221111111111111111111111111", "positions_angstrom": [[4.75, 7.036, 8.601], [2.42, 5.132, 5.855], [0.911, 1.338, 6.12], [9.968, 1.146, 5.351], [6.723, 2.732, 18.096], [7.395, 5.695, 9.291], [4.015, 5.354, 6.233], [6.361, 6.863, 8.811], [9.177, 10.267, 5.784], [10.25, 8.483, 9.674], [5.041, 2.547, 11.619], [8.077, 5.046, 7.954], [2.872, 4.093, 16.211], [5.574, 1.245, 10.887], [6.822, 4.536, 10.279], [1.092, 8.444, 12.734], [2.606, 4.509, 10.363], [0.63, 4.393, 14.933], [4.646, 0.795, 9.58], [2.254, 8.581, 9.447], [1.345, 4.622, 9.372], [4.184, 5.686, 7.842], [3.152, 8.204, 10.772], [8.884, 2.545, 8.066], [4.571, 6.675, 5.445], [6.017, 2.934, 6.208], [1.333, 4.062, 6.449], [2.083, 0.28, 14.677], [2.125, 7.515, 11.885], [8.716, 4.091, 16.049], [3.954, 9.302, 11.55], [9.097, 10.41, 7.424], [5.975, 6.885, 13.789], [2.568, 8.235, 5.464], [2.904, 4.008, 13.493], [8.727, 3.839, 7.093], [0.77, 9.76, 11.802], [6.909, 1.398, 9.855], [7.56, 3.459, 6.003], [1.964, 7.594, 15.417], [10.188, 4.301, 6.456], [1.81, 8.934, 14.244], [1.618, 2.688, 5.614], [0.97, 7.788, 8.817], [1.058, 6.203, 9.012], [10.093, 9.768, 10.644], [4.386, 8.223, 7.541], [8.702, 2.266, 12.579], [6.209, 0.022, 7.46], [9.906, 0.672, 9.847], [0.701, 8.116, 7.282], [10.209, 9.089, 5.264], [5.265, 5.842, 12.806], [2.273, 4.641, 14.829], [6.171, 10.5, 5.83], [0.667, 1.459, 7.72], [8.615, 6.285, 10.199], [6.611, 0.06, 17.055], [4.141, 7.066, 10.105], [5.818, 1.536, 5.369], [7.659, 10.104, 5.254], [1.819, 3.884, 7.97], [4.148, 8.184, 5.918], [5.887, 1.155, 8.57], [1.2, 8.951, 5.978], [4.926, 4.071, 5.815], [9.696, 1.158, 8.31], [5.078, 9.391, 5.329], [8.793, 5.385, 13.002], [7.675, 9.969, 15.969], [1.77, 10.483, 5.99], [5.759, 2.565, 7.779], [4.189, 4.38, 19.792], [4.303, 2.525, 23.322], [0.302, 9.528, 21.733], [6.738, 4.332, 20.07], [3.803, 2.275, 18.499], [5.486, 9.3, 19.528], [6.968, 7.775, 22.219], [8.12, 8.406, 16.24], [4.305, 6.024, 23.321], [3.159, 0.776, 23.743], [6.403, 0.761, 19.909], [5.602, 7.773, 23.691], [1.493, 0.961, 20.069], [0.304, 6.027, 21.733], [5.553, 9.527, 21.735], [6.477, 6.179, 15.179], [0.35, 4.275, 23.688], [8.078, 2.525, 21.93], [8.081, 6.025, 21.928], [2.772, 4.271, 18.243], [6.782, 7.69, 20.061], [7.079, 10.205, 14.47], [9.386, 0.92, 19.87], [5.379, 6.018, 19.58], [9.272, 2.522, 17.944], [8.4, 9.549, 18.688], [8.409, 4.275, 23.741], [0.173, 6.013, 19.572], [5.55, 2.526, 21.735], [3.161, 7.776, 23.743], [1.265, 2.618, 17.897], [1.325, 7.778, 20.188], [0.299, 2.524, 21.73], [9.554, 2.524, 23.318], [3.158, 4.276, 23.746], [3.795, 9.959, 18.76], [5.6, 4.274, 23.691], [9.557, 9.524, 23.322], [9.428, 4.341, 19.665], [9.554, 6.024, 23.318], [0.352, 0.776, 23.69], [8.107, 4.314, 18.106], [1.718, 4.275, 22.217], [2.831, 9.526, 21.931], [2.411, 0.779, 18.224], [5.553, 6.024, 21.734], [1.057, 9.585, 18.258], [9.414, 7.608, 19.69], [1.476, 4.199, 20.051], [8.411, 0.777, 23.746], [4.305, 9.525, 23.32], [6.968, 0.775, 22.22], [3.105, 8.027, 16.497], [7.912, 0.996, 18.302], [5.106, 7.013, 16.475], [9.283, 6.062, 17.701], [2.828, 2.526, 21.932], [2.832, 6.024, 21.931], [5.412, 2.713, 19.619], [5.601, 0.777, 23.692], [1.717, 0.774, 22.216], [10.246, 9.502, 19.718], [2.559, 6.278, 14.682], [8.079, 9.526, 21.937], [1.719, 7.775, 22.217], [4.211, 7.676, 19.869], [8.41, 7.772, 23.745], [0.352, 7.776, 23.689], [6.967, 4.275, 22.217], [4.204, 5.836, 17.778], [7.988, 7.624, 18.182], [0.095, 2.579, 19.626], [4.107, 4.436, 11.779], [8.763, 3.94, 11.354], [8.02, 0.404, 12.809], [10.322, 2.343, 15.875], [2.142, 0.471, 16.264], [6.102, 0.242, 12.03], [2.574, 8.004, 18.558], [4.9, 7.952, 14.509], [1.632, 6.002, 18.212], [8.733, 9.474, 11.486], [0.471, 7.305, 15.87], [0.735, 1.082, 14.278], [3.464, 0.495, 13.951], [9.4, 5.95, 15.18], [0.027, 4.008, 10.103], [10.28, 7.648, 13.165], [4.911, 9.7, 13.363], [8.912, 0.564, 16.27], [6.735, 5.898, 17.957], [6.952, 7.858, 12.977], [8.604, 7.321, 11.943], [5.855, 8.25, 17.767]]}, "structure_after_r2SCAN": {"cell_angstrom": [10.5, 10.5, 29.0], "elements": "Si O Si O O Si Si O Si O O O O Si O Si O O O O Si O Si O O Si Si Si O O O O Si O O Si O O O Si O O O Si O Si O O O O O O O Si Si O O O O O O O Si Si Si O Si O O Si O O O Hf O O O Hf Hf O Hf O O O O O O O O O O Hf O O O Hf O O O Hf O O O O O Hf O O O Hf O Hf O Hf Hf O Hf O O O O O Hf Hf O Hf Hf O O O Hf O Hf Hf O O Hf O O O Hf O Hf Hf Ce Ce In Ce O O In O O O O O O Ce O O In O O O In O", "tags": "0000110001101111111110100001111010101101010011010100110011100000000011001221112122121221222111111121221122212212212212111222111122122112212221111111111111111111111111", "positions_angstrom": [[4.75, 7.036, 8.601], [2.42, 5.132, 5.855], [0.911, 1.338, 6.12], [9.968, 1.146, 5.351], [6.568, 2.744, 17.967], [7.394, 5.696, 9.272], [4.015, 5.354, 6.233], [6.361, 6.863, 8.811], [9.177, 10.267, 5.784], [10.245, 8.491, 9.665], [5.092, 2.554, 11.616], [8.077, 5.046, 7.954], [2.707, 4.097, 16.095], [5.567, 1.244, 10.867], [6.81, 4.536, 10.252], [1.051, 8.427, 12.669], [2.521, 4.515, 10.374], [0.483, 4.38, 14.799], [4.632, 0.818, 9.566], [2.26, 8.574, 9.424], [1.29, 4.62, 9.352], [4.184, 5.686, 7.842], [3.136, 8.183, 10.756], [8.884, 2.545, 8.066], [4.571, 6.675, 5.445], [6.017, 2.934, 6.208], [1.333, 4.062, 6.449], [1.988, 0.279, 14.564], [2.083, 7.489, 11.834], [8.616, 4.08, 15.943], [3.915, 9.285, 11.544], [9.097, 10.41, 7.424], [5.952, 6.872, 13.719], [2.568, 8.235, 5.464], [2.783, 4.009, 13.391], [8.727, 3.839, 7.093], [0.756, 9.763, 11.767], [6.911, 1.402, 9.849], [7.56, 3.459, 6.003], [1.844, 7.588, 15.331], [10.188, 4.301, 6.456], [1.727, 8.937, 14.175], [1.618, 2.688, 5.614], [0.97, 7.788, 8.817], [1.025, 6.203, 9.001], [10.073, 9.778, 10.626], [4.386, 8.223, 7.541], [8.65, 2.282, 12.631], [6.209, 0.022, 7.46], [9.888, 0.689, 9.851], [0.701, 8.116, 7.282], [10.209, 9.089, 5.264], [5.259, 5.791, 12.776], [2.125, 4.646, 14.707], [6.171, 10.5, 5.83], [0.667, 1.459, 7.72], [8.617, 6.278, 10.167], [6.484, 0.065, 16.946], [4.136, 7.05, 10.103], [5.818, 1.536, 5.369], [7.659, 10.104, 5.254], [1.819, 3.884, 7.97], [4.148, 8.184, 5.918], [5.887, 1.155, 8.57], [1.2, 8.951, 5.978], [4.926, 4.071, 5.815], [9.696, 1.158, 8.31], [5.078, 9.391, 5.329], [8.693, 5.408, 12.965], [7.55, 9.978, 15.869], [1.77, 10.483, 5.99], [5.759, 2.565, 7.779], [4.041, 4.385, 19.689], [4.147, 2.536, 23.19], [0.146, 9.54, 21.601], [6.595, 4.344, 19.926], [3.649, 2.29, 18.384], [5.337, 9.311, 19.405], [6.813, 7.786, 22.087], [8.013, 8.426, 16.132], [4.149, 6.035, 23.189], [3.004, 0.787, 23.612], [6.256, 0.774, 19.778], [5.446, 7.785, 23.559], [1.337, 0.962, 19.934], [0.149, 6.038, 21.601], [5.397, 9.539, 21.603], [6.501, 6.195, 15.105], [0.194, 4.286, 23.556], [7.923, 2.536, 21.798], [7.925, 6.037, 21.796], [2.634, 4.277, 18.136], [6.635, 7.702, 19.924], [6.93, 10.191, 14.378], [9.226, 0.936, 19.762], [5.23, 6.022, 19.468], [9.124, 2.529, 17.827], [8.283, 9.567, 18.551], [8.253, 4.287, 23.609], [0.021, 6.025, 19.447], [5.394, 2.538, 21.603], [3.005, 7.787, 23.611], [1.106, 2.609, 17.754], [1.176, 7.798, 20.047], [0.144, 2.535, 21.598], [9.398, 2.535, 23.186], [3.002, 4.287, 23.614], [3.655, 9.977, 18.641], [5.444, 4.285, 23.559], [9.401, 9.536, 23.19], [9.279, 4.351, 19.545], [9.398, 6.035, 23.186], [0.197, 0.788, 23.558], [7.952, 4.317, 18.006], [1.562, 4.287, 22.085], [2.675, 9.537, 21.799], [2.272, 0.786, 18.104], [5.397, 6.036, 21.602], [0.908, 9.602, 18.119], [9.269, 7.618, 19.572], [1.325, 4.196, 19.913], [8.255, 0.788, 23.614], [4.149, 9.537, 23.188], [6.812, 0.787, 22.088], [3.007, 7.996, 16.386], [7.764, 1.016, 18.194], [5.028, 6.971, 16.381], [9.127, 6.064, 17.58], [2.672, 2.537, 21.8], [2.676, 6.036, 21.799], [5.261, 2.721, 19.494], [5.445, 0.788, 23.56], [1.561, 0.786, 22.084], [10.11, 9.519, 19.593], [2.387, 6.282, 14.543], [7.924, 9.537, 21.805], [1.564, 7.786, 22.085], [4.068, 7.685, 19.736], [8.255, 7.784, 23.613], [0.196, 7.788, 23.557], [6.811, 4.286, 22.085], [4.064, 5.82, 17.662], [7.854, 7.645, 18.073], [-0.057, 2.584, 19.507], [4.072, 4.41, 11.734], [8.705, 3.913, 11.34], [7.965, 0.408, 12.766], [10.222, 2.361, 15.773], [2.023, 0.492, 16.143], [6.072, 0.192, 11.964], [2.435, 8.009, 18.427], [4.839, 7.898, 14.428], [1.486, 6.0, 18.095], [8.71, 9.487, 11.461], [0.35, 7.326, 15.795], [0.636, 1.085, 14.167], [3.385, 0.482, 13.868], [9.251, 5.969, 15.098], [-0.044, 4.0, 10.037], [10.238, 7.629, 13.086], [4.875, 9.698, 13.341], [8.777, 0.596, 16.106], [6.586, 5.913, 17.824], [6.906, 7.861, 12.903], [8.564, 7.337, 11.878], [5.714, 8.26, 17.634]]}, "run_times": ["melt and quench of 2 cells with the learned potential PET-MAD, 64 runs (166 atoms): 2,064 to 6,425 s each on 4 vCPUs (AMD EPYC, Intel Xeon).", "r²SCAN relaxation, 127 runs (166 atoms): 439 to 4,465 s each on 16 vCPUs (AMD EPYC, Intel Xeon).", "HSE06 single point, 4 runs (166 atoms): 802 to 1,595 s each on 16 vCPUs (AMD EPYC, Intel Xeon).", "r²SCAN relaxation, with no result as it passed its time limit: 21,604 s on 16 vCPUs (AMD EPYC)."]}